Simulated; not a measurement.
{"material": "amorphous Lu₀.₇Sn₀.₃O₁.₆₅ on GaN", "family": "amorphous insulators on GaN and silicon carbide", "design": {"channel": "GaN", "host": "Lu", "guest": "Sn", "share": 0.3, "nitrogen": 0}, "what": "one cell of amorphous Lu₀.₇Sn₀.₃O₁.₆₅", "formula": "Lu28Sn12O66", "method": "Quenched from the melt with the learned potential PET-MAD, which also gave the vibrations, and relaxed with its cell in r²SCAN (our DFT code). The gap with vibrations is from one snapshot, so its difference from the gap at rest is noisy. A gap is at Γ. It passes over one filled level for every 20 anions, and up to as many empty ones that are spread over fewer than ten atoms. The optical permittivity is from r²SCAN in VASP.", "check_against_measurements": {"summary": "Barriers for holes were compared with 18 photoemission values from three groups, mostly of simple oxides on GaN. A change of insulator within one group's values was 0.63 eV off, against 1.03 eV for predicting no change, but among the metal oxides alone it was hardly better than predicting no change. Barriers for electrons failed the same check (1.6 eV off, no better than no change), and oxynitrides, the interface's own dipole and the other properties are unchecked.", "properties": {"barrier for holes": {"bar": "missed, with an error in a change of 0.63 eV, where 0.5 was allowed and predicting no change gives 1.03", "least_change_taken_as_resolved": "0.65 eV"}}, "failed": {"barrier for electrons": "an error in a change of 1.63 eV, against a bar of 0.50 and 1.60 for predicting no change"}}, "known_limit": "Against 12 measured cases on GaN and SiC, ten of this method's conduction edges were within about 0.8 eV, as often high as low. MgO's was about 3 eV too low, and that of an oxide of Al and Ti 1.5 eV too high. So a change in the barrier for electrons between insulators was no better than predicting none.", "caveats": ["By our own rule, a cell is partly crystallised if its cations' strongest Bragg peak is over half a perfect crystal's. Glassy ones have 0.15 to 0.4 of it, and some lie between.", "The hybrid's gaps of these glasses can miss those of real films by about 2 eV either way. Silica's is 9.9 eV against a measured 8.9 (Afanas'ev and Stesmans, 2000), and MgO's barriers on GaN are 2.3 eV for holes and 0.1 for electrons, against a measured 1.2 and 2.8 (Supardan and colleagues, 2019)."], "quench_ps": 14.4, "partly_crystallised": false, "density_g_cm3": 8.675, "optical_permittivity_zz": 3.839, "gap_ev": {"r2scan": 2.729, "hse06": 3.839, "dielectric_dependent_pbe0": 4.68, "dielectric_dependent_pbe0_with_vibrations": 4.568}, "cations": {"Lu": {"anions_around": 6.571, "median_bond_angstrom": 2.253}, "Sn": {"anions_around": 5.667, "median_bond_angstrom": 2.07}}, "largest_force_left_ev_angstrom": 0.043, "structure_from_learned_potential": {"lattice_angstrom": [[11.269, 0.0, 0.0], [0.0, 11.269, 0.0], [0.0, 0.0, 11.269]], "sites_fractional": [["O", 0.7312, 0.5624, 0.8526], ["Sn", 0.4862, 0.5478, 0.4554], ["O", 0.1949, 0.5792, 0.1182], ["O", 0.6492, 0.5563, 0.3798], ["Lu", 0.0346, 0.2927, 0.0639], ["Lu", 0.8157, 0.3312, 0.293], ["Lu", 0.8754, 0.8127, 0.0967], ["Lu", 0.3687, 0.6647, 0.6986], ["Lu", 0.1682, 0.8753, 0.6724], ["Lu", 0.9604, 0.7095, 0.5431], ["O", 0.5466, 0.9397, 0.5387], ["O", 0.0252, 0.7246, 0.7192], ["O", 0.4862, 0.7124, 0.5217], ["O", 0.3697, 0.8559, 0.7304], ["O", 0.4366, 0.3761, 0.4256], ["O", 0.018, 0.1528, 0.4855], ["O", 0.4891, 0.3186, 0.75], ["Lu", 0.046, 0.3526, 0.5283], ["O", 0.8229, 0.1107, 0.6911], ["O", 0.2621, 0.804, 0.3085], ["O", 0.0452, 0.8902, 0.491], ["O", 0.0496, 0.0208, 0.7084], ["O", 0.2876, 0.99, 0.5377], ["Lu", 0.8455, 0.7254, 0.7979], ["O", 0.7332, 0.3477, 0.6819], ["O", 0.889, 0.4234, 0.442], ["O", 0.7174, 0.8973, 0.1627], ["O", 0.5404, 0.8878, 0.9577], ["O", 0.7868, 0.0619, 0.4685], ["O", 0.2286, 0.5977, 0.8351], ["O", 0.0676, 0.7746, 0.1411], ["O", 0.8474, 0.8559, 0.6218], ["Lu", 0.8262, 0.5224, 0.0294], ["Sn", 0.4372, 0.0197, 0.6522], ["Sn", 0.0393, 0.5935, 0.2134], ["Sn", 0.7384, 0.4631, 0.5266], ["O", 0.1133, 0.1162, 0.0296], ["O", 0.9632, 0.442, 0.1716], ["O", 0.3853, 0.0657, 0.041], ["Sn", 0.9272, 0.0161, 0.5771], ["O", 0.7975, 0.6231, 0.5953], ["Lu", 0.2546, 0.1282, 0.157], ["Sn", 0.1918, 0.1177, 0.4557], ["O", 0.0655, 0.6783, 0.3702], ["O", 0.1617, 0.887, 0.8733], ["O", 0.2154, 0.3264, 0.1432], ["O", 0.4962, 0.5797, 0.0917], ["Lu", 0.7027, 0.9827, 0.8632], ["Lu", 0.3547, 0.6959, 0.1764], ["O", 0.487, 0.5778, 0.82], ["Sn", 0.0939, 0.866, 0.3104], ["Lu", 0.6728, 0.1721, 0.5929], ["Lu", 0.8682, 0.2675, 0.7923], ["O", 0.6819, 0.3004, 0.4397], ["O", 0.9306, 0.9224, 0.2566], ["Lu", 0.3506, 0.9289, 0.9122], ["Sn", 0.7712, 0.9813, 0.3132], ["O", 0.707, 0.4005, 0.1516], ["Lu", 0.1447, 0.7245, 0.9635], ["O", 0.5866, 0.0774, 0.7471], ["O", 0.4789, 0.1682, 0.5436], ["Lu", 0.5166, 0.2001, 0.352], ["Sn", 0.2061, 0.5929, 0.4655], ["O", 0.1542, 0.4447, 0.3712], ["O", 0.3484, 0.5674, 0.3313], ["O", 0.7258, 0.8214, 0.3899], ["Lu", 0.5795, 0.705, 0.9298], ["Lu", 0.4793, 0.1908, 0.8932], ["O", 0.2964, 0.2096, 0.3391], ["O", 0.5776, 0.4938, 0.6031], ["Lu", 0.3809, 0.326, 0.6017], ["O", 0.8756, 0.3492, 0.9621], ["O", 0.8682, 0.6501, 0.204], ["Lu", 0.5448, 0.9852, 0.1306], ["Lu", 0.0604, 0.523, 0.779], ["Sn", 0.3037, 0.3823, 0.2905], ["Lu", 0.7591, 0.2163, 0.0524], ["Lu", 0.0193, 0.0168, 0.8965], ["Lu", 0.4172, 0.8773, 0.3997], ["O", 0.9668, 0.6251, 0.935], ["O", 0.6214, 0.1026, 0.9947], ["O", 0.3503, 0.09, 0.7894], ["O", 0.335, 0.5173, 0.5746], ["Lu", 0.6738, 0.7026, 0.2467], ["O", 0.325, 0.7678, 0.0089], ["O", 0.4461, 0.031, 0.2916], ["Lu", 0.2635, 0.4604, 0.979], ["O", 0.9921, 0.3619, 0.7019], ["O", 0.6339, 0.3442, 0.9367], ["O", 0.6709, 0.1221, 0.2462], ["O", 0.1633, 0.0296, 0.2988], ["Lu", 0.6668, 0.794, 0.5733], ["O", 0.5034, 0.7924, 0.2455], ["O", 0.8555, 0.1173, 0.9218], ["O", 0.8814, 0.8767, 0.916], ["O", 0.8975, 0.2119, 0.1809], ["Sn", 0.5405, 0.4104, 0.0798], ["O", 0.2137, 0.2588, 0.5652], ["O", 0.0758, 0.5417, 0.5784], ["Sn", 0.6073, 0.4482, 0.7832], ["O", 0.6697, 0.8008, 0.7765], ["O", 0.7223, 0.6924, 0.0492], ["O", 0.4059, 0.3447, 0.9812], ["O", 0.462, 0.3236, 0.2113], ["O", 0.2361, 0.7338, 0.5641], ["O", 0.1128, 0.3922, 0.9152]]}, "structure_after_r2scan": {"lattice_angstrom": [[11.48, -0.063, 0.148], [-0.063, 11.111, 0.446], [0.148, 0.446, 11.095]], "sites_fractional": [["O", 0.7312, 0.5659, 0.8633], ["Sn", 0.487, 0.5411, 0.4668], ["O", 0.1752, 0.5922, 0.1333], ["O", 0.6433, 0.5585, 0.373], ["Lu", 0.0527, 0.29, 0.0618], ["Lu", 0.8593, 0.2693, 0.3489], ["Lu", 0.8703, 0.8003, 0.0905], ["Lu", 0.3655, 0.6629, 0.7037], ["Lu", 0.1505, 0.8769, 0.6627], ["Lu", 0.9328, 0.7666, 0.4926], ["O", 0.5325, 0.944, 0.5138], ["O", 0.0186, 0.7357, 0.673], ["O", 0.486, 0.7138, 0.5092], ["O", 0.3819, 0.8537, 0.73], ["O", 0.4352, 0.3709, 0.4328], ["O", 0.9971, 0.1865, 0.4679], ["O", 0.5201, 0.3148, 0.7227], ["Lu", 0.0507, 0.3549, 0.5515], ["O", 0.8016, 0.123, 0.7011], ["O", 0.2526, 0.8164, 0.2788], ["O", 0.0514, 0.9465, 0.4962], ["O", 0.0326, 0.0297, 0.7148], ["O", 0.2851, 0.9924, 0.5328], ["Lu", 0.8524, 0.7284, 0.7775], ["O", 0.7498, 0.3734, 0.6836], ["O", 0.9102, 0.4422, 0.4377], ["O", 0.7295, 0.8999, 0.1594], ["O", 0.5383, 0.8747, 0.9655], ["O", 0.7915, 0.0843, 0.454], ["O", 0.2261, 0.6135, 0.8338], ["O", 0.0556, 0.8596, 0.0846], ["O", 0.832, 0.8776, 0.6133], ["Lu", 0.8267, 0.5136, 0.0414], ["Sn", 0.4357, 0.0153, 0.6432], ["Sn", 0.0403, 0.5371, 0.2583], ["Sn", 0.753, 0.4835, 0.5123], ["O", 0.1317, 0.1236, 0.0287], ["O", 0.9713, 0.3832, 0.2095], ["O", 0.3928, 0.062, 0.026], ["Sn", 0.9121, 0.0408, 0.5864], ["O", 0.8052, 0.6422, 0.5755], ["Lu", 0.2817, 0.1421, 0.1542], ["Sn", 0.1658, 0.1071, 0.4524], ["O", 0.0697, 0.6742, 0.3738], ["O", 0.1658, 0.8877, 0.8574], ["O", 0.2271, 0.344, 0.1486], ["O", 0.4645, 0.5559, 0.087], ["Lu", 0.7104, 0.9809, 0.8596], ["Lu", 0.3519, 0.6932, 0.1746], ["O", 0.4867, 0.5735, 0.8251], ["Sn", 0.0972, 0.8842, 0.2584], ["Lu", 0.6535, 0.21, 0.6151], ["Lu", 0.8572, 0.2705, 0.8115], ["O", 0.7042, 0.3175, 0.4518], ["O", 0.9285, 0.8713, 0.2965], ["Lu", 0.3505, 0.9254, 0.9053], ["Sn", 0.783, 0.992, 0.3036], ["O", 0.701, 0.382, 0.1451], ["Lu", 0.1342, 0.7233, 0.9699], ["O", 0.5775, 0.0599, 0.7452], ["O", 0.4796, 0.1715, 0.5436], ["Lu", 0.5023, 0.1719, 0.3515], ["Sn", 0.2093, 0.601, 0.4725], ["O", 0.1563, 0.4459, 0.3781], ["O", 0.3467, 0.5717, 0.3427], ["O", 0.7298, 0.8271, 0.395], ["Lu", 0.5862, 0.6977, 0.9319], ["Lu", 0.4884, 0.1856, 0.886], ["O", 0.2899, 0.205, 0.3495], ["O", 0.6006, 0.5272, 0.6043], ["Lu", 0.3629, 0.2995, 0.6181], ["O", 0.8862, 0.3423, 0.9827], ["O", 0.9092, 0.625, 0.1797], ["Lu", 0.5395, 0.9769, 0.1299], ["Lu", 0.0656, 0.5209, 0.7881], ["Sn", 0.3087, 0.3815, 0.3024], ["Lu", 0.7579, 0.2005, 0.0736], ["Lu", 0.0287, 0.0118, 0.9146], ["Lu", 0.3893, 0.8665, 0.409], ["O", 0.9659, 0.625, 0.9183], ["O", 0.6296, 0.0982, 0.9879], ["O", 0.3533, 0.1126, 0.7668], ["O", 0.345, 0.5094, 0.5891], ["Lu", 0.6585, 0.7197, 0.2574], ["O", 0.3149, 0.7595, 0.0024], ["O", 0.4152, 0.0282, 0.274], ["Lu", 0.2864, 0.4757, 0.9875], ["O", 0.9989, 0.35, 0.731], ["O", 0.6367, 0.3344, 0.9265], ["O", 0.645, 0.1033, 0.2451], ["O", 0.1473, 0.0513, 0.2802], ["Lu", 0.65, 0.8003, 0.5748], ["O", 0.4942, 0.7948, 0.243], ["O", 0.8653, 0.109, 0.9383], ["O", 0.8728, 0.8673, 0.9049], ["O", 0.8744, 0.1377, 0.2134], ["Sn", 0.5419, 0.395, 0.0757], ["O", 0.1983, 0.2385, 0.5672], ["O", 0.1132, 0.5218, 0.6024], ["Sn", 0.6162, 0.4578, 0.7785], ["O", 0.67, 0.7978, 0.7747], ["O", 0.7134, 0.6767, 0.0746], ["O", 0.4098, 0.3372, 0.9701], ["O", 0.4518, 0.3032, 0.2096], ["O", 0.2561, 0.7497, 0.5456], ["O", 0.1363, 0.4018, 0.9265]]}, "run_times": ["r²SCAN and HSE06 on the channel's crystal in our DFT code (4 atoms): 11 s on 16 vCPUs (Intel Xeon).", "melt, quench and vibrations of the glass with PET-MAD, 6 runs (106 atoms): 995 to 1,423 s each on 4 vCPUs (Intel Xeon).", "r²SCAN relaxation of the glass in our DFT code, 6 runs (106 atoms): 436 to 1,672 s each on 16 vCPUs (AMD EPYC, Intel Xeon).", "levels of the glass in our DFT code, once with HSE06 and twice with dielectric-dependent PBE0, 6 runs (106 atoms): 531 to 968 s each on 16 vCPUs (AMD EPYC, Intel Xeon).", "melt and quench of the insulator on the channel with PET-MAD, 10 runs (283 atoms): 881 to 1,497 s each on 16 vCPUs (AMD EPYC).", "r²SCAN relaxation of the stack in our DFT code, 10 runs (373 atoms): 369 to 1,228 s each on 16 vCPUs (AMD EPYC, Intel Xeon)."]}